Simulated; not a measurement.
{"formula": "CdSeCl", "space_group": "P2/m", "property": "electric field gradients and quadrupole couplings", "method": {"name": "r²SCAN+rVV10", "program": "dft", "known_error": "In our tests on 74 crystals, 83 quadrupole couplings of various elements lay typically 10% from the measured ones, and within 25% four times in five, though small ones can be far off."}, "notes": ["The gradients are for atoms at rest. Vzz is the tensor's principal value of largest size. A coupling is the size of eQVzz/h, for the isotope's tabulated quadrupole moment Q (Stone, IAEA, INDC(NDS)-0833, 2021).", "The remaining notes are on the crystal's structure and ground state.", "The gap in r²SCAN+rVV10 is typically 20 to 30% too narrow, by our tests."], "values": {"sites": {"Cd": {"Vzz_1e21_V_per_m2": 10.9, "asymmetry": 0.1}, "Se": {"Vzz_1e21_V_per_m2": 48.4, "asymmetry": 0.19}, "Cl": {"Vzz_1e21_V_per_m2": -9.27, "asymmetry": 0.19, "Vzz_axis": "along b", "isotope": "35Cl", "quadrupole_coupling_size_MHz": 18.3, "highest_NQR_line_MHz": 9.21}}}, "structure": {"cell": {"a": 5.505, "b": 4.226, "c": 7.071, "beta": 98.45}, "sites": [["Cd", "2m", 0.1939, 0, 0.291], ["Se", "2n", 0.2112, 0.5, 0.0699], ["Cl", "2m", 0.2796, 0, 0.6519]], "relaxed_in": "r²SCAN+rVV10", "starting_structure": "a calculated one from the Alexandria database"}, "ground_state": {"method": "r²SCAN+rVV10", "program": "dft", "energy_above_hull_meV_per_atom": 74, "magnetic_order": "none"}, "notes_on_the_results": {"notes": ["By Löwdin's projections, Cl's p orbital along the axis of Vzz holds 1.98 electrons, and the two across it 1.86 each on average. These counts move charge from anions to cations, so they compare only between sites with like neighbours, and to about 0.03 electron. In our tests an imbalance of under 0.2 electron followed the gradient poorly."]}, "run_times": {"this_property": ["r²SCAN+rVV10 single point with electric field gradients (6 atoms, 240 k-points): 9 s on 4 vCPUs (AMD EPYC).", "r²SCAN+rVV10 single point (6 atoms, 240 k-points): 12 s on 4 vCPUs (AMD EPYC).", "Together these used 84 vCPU-seconds."]}}